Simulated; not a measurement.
{"formula": "Er2Fe3Si5", "space_group": "P4/mnc", "property": "electric field gradients and quadrupole couplings", "method": {"name": "r²SCAN", "program": "our DFT code", "known_error": "In our tests on 74 crystals, none a known magnet or with a U, 83 quadrupole couplings lay typically 10% from the measured ones, but small ones can be far off, and in four salts with nearly degenerate d orbitals Fe's Mössbauer splittings were mostly 1.6 to 3 times too large."}, "notes": ["The gradients are for atoms at rest. Vzz is the tensor's principal value of largest size. A site's number counts its element's sites in the structure's order.", "The gradients are those of the magnetic state, whose order, uneven filling of the orbitals or slight distortion can give a site a gradient or an asymmetry that the structure's symmetry forbids. Where it makes a site's atoms differ, the largest is given.", "In our tests on five metals of lanthanides with 4f in the core, each relaxed in both codes, our DFT code's and VASP's gradients at atoms other than the lanthanide and Pt differed by up to a quarter, and small ones and their asymmetries by more.", "The remaining notes are on the crystal's structure and ground state.", "Er is calculated as trivalent, with its 4f electrons held in the core, so their moment and levels are left out. Its PAW file is pslibrary's, regenerated with an added f projector that was set by agreement with VASP.", "r²SCAN can give a metal moments that are too large, or that the real one lacks, and can choose the wrong order."], "caution": "Some of these results are doubtful; see the notes after them.", "structure": {"cell": {"a": 10.271, "c": 5.428}, "sites": [["Er", "8h", 0.0689, 0.2373, 0], ["Fe", "4d", 0, 0.5, 0.25], ["Fe", "8h", 0.3547, 0.6237, 0], ["Si", "4e", 0, 0, 0.2681], ["Si", "8g", 0.1776, 0.6776, 0.25], ["Si", "8h", 0.1791, 0.4788, 0]], "relaxed_in": "r²SCAN", "starting_structure": "a calculated one from the Materials Project"}, "values": {"sites": {"Er": {"Vzz_1e21_V_per_m2": null}, "Fe1": {"Vzz_1e21_V_per_m2": 2.67, "asymmetry": 0.28, "Vzz_axis": "at right angles to c"}, "Fe2": {"Vzz_1e21_V_per_m2": 1.7, "asymmetry": 0.8, "Vzz_axis": "at right angles to c"}, "Si1": {"Vzz_1e21_V_per_m2": 3.71, "asymmetry": 0.0}, "Si2": {"Vzz_1e21_V_per_m2": 3.91, "asymmetry": 0.7}, "Si3": {"Vzz_1e21_V_per_m2": -4.25, "asymmetry": 0.43}}}, "ground_state": {"method": "r²SCAN", "program": "our DFT code", "energy_above_hull_meV_per_atom": 0, "magnetic_order_without_4f_moments": "antiferromagnetic", "kind_of_order_is_decided_in_this_method": false}, "notes_on_the_results": {"notes": ["In 10²¹ V/m², Vzz comes out as +9.89 (asymmetry 0.46) at Er. That isn't given as a value, since the 4f electrons are frozen as a round shell, which leaves out their own gradient.", "By Löwdin's projections, Fe1's d orbitals hold 7.10 electrons, and dxy + dx²−y² − (dxz + dyz)/2 − dz² is +0.05, with z along the axis of Vzz; Fe2's d orbitals hold 7.10 electrons, and dxy + dx²−y² − (dxz + dyz)/2 − dz² is +0.08, with z along the axis of Vzz. These counts move charge from anions to cations, so they compare only between sites with like neighbours, and to about 0.03 electron. A positive imbalance makes Vzz more positive, but uneven p orbitals, which aren't counted, often outweigh it.", "At Si1, Si2 and Si3, a coarser mesh of k-points may change the gradient by up to a quarter, or by 0.04 × 10²¹ V/m² where it is small.", "Where the asymmetry is near 1, Vzz's sign and axis say little.", "The remaining notes are on the crystal's structure and ground state.", "The magnetic order is undecided, since the lowest states are too close to rank with confidence."]}, "run_times": {"this_property": ["Our DFT code, r²SCAN single point with electric field gradients, 2 runs (40 atoms, spin-polarised): 3.0 min (90 k-points) and 4.3 min (180 k-points) on 16 vCPUs (AMD EPYC).", "Our DFT code, r²SCAN single point (40 atoms, 160 k-points, spin-polarised): 4.8 min on 16 vCPUs (AMD EPYC).", "Together these used 3.2 vCPU-hours."]}}